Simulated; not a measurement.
{"formula": "Ba2Zn2Bi3", "space_group": "Cmcm", "property": "plasma frequency and Fermi velocity", "method": {"name": "r²SCAN+rVV10", "program": "The DFT code and BoltzTraP2 26.3.1", "known_error": "In our tests on 28 metals, its plasma frequencies missed the measured ones by 13% in the median and were mostly too high, most of all in the magnets Fe and FeSn, at 1.7 and 2.6 times the measured."}, "notes": ["BoltzTraP2 interpolated the bands from 651 irreducible k-points. The sums over the Fermi surface are at 300 K, without spin–orbit coupling. The plasma frequency is Drude's, unscreened. All electrons are taken to have one mean free path λ, which isn't calculated. Correlations that make electrons heavier are left out."], "structure": {"cell": {"a": 5.295, "b": 23.278, "c": 7.108}, "sites": [["Ba", "4c", 0, 0.0278, 0.25], ["Ba", "4c", 0, 0.836, 0.25], ["Zn", "8f", 0, 0.3015, 0.5647], ["Bi", "4c", 0, 0.2179, 0.25], ["Bi", "8f", 0, 0.4172, 0.029]], "relaxed_in": "r²SCAN+rVV10", "starting_structure": "a calculated one from the Alexandria database"}, "values": {"plasma_frequency_eV": 3.08, "rms_fermi_velocity_1e5_m_per_s": 7.03, "resistivity_times_mean_free_path_1e-16_ohm_m2": 40.5, "lowest_plasma_frequency_eV": 0.73, "highest_plasma_frequency_eV": 3.81, "resistivity_times_mean_free_path_along_best_axis_1e-16_ohm_m2": 25.8, "resistivity_times_mean_free_path_along_worst_axis_1e-16_ohm_m2": 402}, "ground_state": {"method": "r²SCAN+rVV10", "program": "dft", "energy_above_hull_meV_per_atom": 70, "magnetic_order": "none"}, "notes_on_the_results": {"notes": ["The plasma frequency is 3.81 eV along a, 3.66 along c and 0.73 along b, with a root mean square of 3.08. On their own k-mesh, these sums have 0.23 states per eV and atom at the Fermi level.", "The resistivity times λ is 25.8 × 10⁻¹⁶ Ω m² along c, 30.4 along a and 402 along b, with a harmonic mean of 40.5.", "The remaining notes are on the crystal's structure and ground state.", "Spin–orbit coupling takes the ground state's density of states at the Fermi level from 0.22 to 0.27 per eV per atom."]}, "run_times": {"this_property": ["r²SCAN+rVV10 single point with band energies, 7 runs (14 atoms, 144 k-points): from 14 s (bands at 43 k-points) to 53 s (bands at 651 k-points) on 16 vCPUs, summing to 4.0 min.", "BoltzTraP2, band interpolation and Boltzmann transport, 4 runs (14 atoms, 5 bands): from 5 s (43 irreducible k-points) to 6 s (108 irreducible k-points) on 4 vCPUs (AMD EPYC), summing to 21 s.", "Together these used 65 vCPU-minutes."]}}